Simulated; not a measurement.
{"series": "Capture at the levels of Hf_i in monoclinic HfO₂", "what_changes": "the charge", "about": "These values are gathered from the members' own records, and the series may have further members that aren't given here. A pair of members is compared in the methods that have both. The methods disagree on it if two put it in opposite orders, each by more than any stated margin, and it's otherwise too close to tell if one is within that margin. Signs are counted likewise. A percentage is null where the mean size is within the margin. Agreement between methods doesn't show that they're right.", "quantities": [{"quantity": "the level above the valence band, in eV", "methods_and_checks": ["DFT, in supercells of 120 to 224 sites, with the screened hybrid HSE06, r²SCAN with 1/ε∞ of exact exchange (DD-r²SCAN), the middle-range hybrid HISS and plain r²SCAN. Each has its own band edges and its own curves, along the line between the two charges' minima. A small v is a vacancy. HSE06's levels passed their lab check, missing 55 measured ones, mostly in Si, Ge and GaN, by 0.13 eV on average (10% of the gap), while HISS's and r²SCAN's failed it. HSE06's differences within a host missed by 0.14 eV, nearly their own mean size, its only three in oxides were about 0.4 eV too shallow, and no gate oxide or silicon nitride was checked."], "members": [{"member": "(+4/+3)", "note": "Its own record has further notes.", "HSE06": 3.26, "DD-r²SCAN": 3.69, "HISS": 3.85, "r²SCAN": 2.49}, {"member": "(+3/+2)", "HSE06": 3.94, "DD-r²SCAN": 4.53, "HISS": 4.7, "r²SCAN": 3.13}, {"member": "(+2/+1)", "note": "Its own record has further notes.", "HSE06": 4.29, "DD-r²SCAN": 4.73, "HISS": 4.95, "r²SCAN": 3.47}, {"member": "(0/-1)", "note": "Its own record has further notes.", "HSE06": 5.2, "DD-r²SCAN": 5.69, "HISS": 5.92}], "agreement": {"margin": 0.03, "all methods": {"on_each_member's_sign": {"disagree": 0}, "on_each_pair's_order": {"agree": 6, "disagree": 0}}, "DD-r²SCAN against HSE06": {"on_each_member's_sign": {"disagree": 0}, "on_each_pair's_order": {"agree": 6, "disagree": 0}, "mean_difference": 0.488, "mean_absolute_difference_as_percent_of_the_mean_size": 11.7, "mean_absolute_difference_in_changes_between_members_as_percent_of_their_mean_size": 8.6}, "HISS against HSE06": {"on_each_member's_sign": {"disagree": 0}, "on_each_pair's_order": {"agree": 6, "disagree": 0}, "mean_difference": 0.683, "mean_absolute_difference_as_percent_of_the_mean_size": 16.4, "mean_absolute_difference_in_changes_between_members_as_percent_of_their_mean_size": 9.2}, "r²SCAN against HSE06": {"on_each_member's_sign": {"disagree": 0}, "on_each_pair's_order": {"disagree": 0}, "mean_difference": -0.8, "mean_absolute_difference_as_percent_of_the_mean_size": 20.9, "mean_absolute_difference_in_changes_between_members_as_percent_of_their_mean_size": 4.9}}}, {"quantity": "the mean of the two charges' relaxation energies, in eV", "methods_and_checks": ["DFT, in supercells of 120 to 224 sites, with the screened hybrid HSE06, r²SCAN with 1/ε∞ of exact exchange (DD-r²SCAN), the middle-range hybrid HISS and plain r²SCAN. Each has its own band edges and its own curves, along the line between the two charges' minima. A small v is a vacancy. These missed their lab check: 20 in HSE06, mostly in GaN, were too large by 0.17 eV on average (53% of their mean), as an offset and not a factor, though changes within a host were good to 28%."], "members": [{"member": "(+4/+3)", "note": "Its own record has further notes.", "HSE06": 0.84, "DD-r²SCAN": 0.89, "HISS": 0.9, "r²SCAN": 0.8}, {"member": "(+3/+2)", "HSE06": 0.79, "DD-r²SCAN": 0.85, "r²SCAN": 0.75}, {"member": "(+2/+1)", "note": "Its own record has further notes.", "HSE06": 0.79, "DD-r²SCAN": 0.83, "HISS": 0.84, "r²SCAN": 0.76}, {"member": "(0/-1)", "note": "Its own record has further notes. HSE06's, DD-r²SCAN's and HISS's rest on an extended curve.", "HSE06": 0.77, "DD-r²SCAN": 0.86, "HISS": 0.88}]}, {"quantity": "the classical barrier to capturing an electron, in eV, where the level is in the gap and the curves give one under 2.5", "methods_and_checks": ["DFT, in supercells of 120 to 224 sites, with the screened hybrid HSE06, r²SCAN with 1/ε∞ of exact exchange (DD-r²SCAN), the middle-range hybrid HISS and plain r²SCAN. Each has its own band edges and its own curves, along the line between the two charges' minima. A small v is a vacancy. These missed their lab check: half of 16 in HSE06 were 0.12 to 2.3 eV where the measured activation energy is under 0.09, so a high one doesn't show that the real capture is slow."], "members": [{"member": "(+4/+3)", "note": "Its own record has further notes. HSE06's, DD-r²SCAN's and r²SCAN's rest on an extended curve."}, {"member": "(+3/+2)"}, {"member": "(+2/+1)", "note": "Its own record has further notes. DD-r²SCAN's and r²SCAN's rest on an extended curve.", "r²SCAN": 0.05}, {"member": "(0/-1)", "note": "Its own record has further notes. DD-r²SCAN's and HISS's rest on an extended curve.", "HSE06": 0.04, "DD-r²SCAN": 0.0, "HISS": 0.03}]}, {"quantity": "the classical barrier to capturing a hole, in eV, where the level is in the gap and the curves give one under 2.5", "methods_and_checks": ["DFT, in supercells of 120 to 224 sites, with the screened hybrid HSE06, r²SCAN with 1/ε∞ of exact exchange (DD-r²SCAN), the middle-range hybrid HISS and plain r²SCAN. Each has its own band edges and its own curves, along the line between the two charges' minima. A small v is a vacancy. These missed their lab check: half of 16 in HSE06 were 0.12 to 2.3 eV where the measured activation energy is under 0.09, so a high one doesn't show that the real capture is slow."], "members": [{"member": "(+4/+3)", "note": "Its own record has further notes."}, {"member": "(+3/+2)", "note": "HSE06's is over 2.5."}, {"member": "(+2/+1)", "note": "Its own record has further notes. HSE06's is over 2.5."}, {"member": "(0/-1)", "note": "Its own record has further notes. HSE06's is over 2.5."}]}]}